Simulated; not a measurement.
{"formula": "Ba2Pt4Bi3Sb", "space_group": "P-4m2", "property": "optical response and colour of a metal", "method": {"name": "r²SCAN+rVV10", "program": "dft", "known_error": "In our tests on 21 metals, its reflectance near 633 nm missed the measured one by 4 percentage points in the median, but by 19 to 28 in copper, TiN and AuAl₂, and in an earlier test by 38 in VN."}, "notes": ["The spectrum is that of independent particles, without local fields or spin–orbit coupling. The free electrons' damping isn't calculated, but taken as 0.1 eV. The transitions between bands are smeared by 0.1 eV, and their lifetimes, which would smooth peaks and dips, are left out.", "A reflectance is a flat surface's at normal incidence, and the colour is that of its mirror reflection in daylight. They and ε are means over polarisations. The film is free-standing and has that mean ε, and the sunlight is AM1.5G. The sphere is far smaller than the wavelength, and a value for a range is a mean over photon energy.", "The lowest plasmon is taken as the first energy at which ε₁ rises through zero with an ε₂ under 2, or under 5 if that zero is sharp. The strongest peak of energy loss can lie far higher. Over 8 eV ε₁ often grazes zero, so the plasmon can be many eV wide, and another zero could have counted. Its energy hasn't been tested against measurement."], "values": {"unscreened_plasma_energy_of_free_electrons_eV": 3.8, "least_unscreened_plasma_energy_over_polarisations_eV": 1.88, "polarisation_of_plasmon_and_onset": "across c", "lowest_plasmon_eV": 11.28, "interband_onset_eV": null, "reflectance_percent": {"450 nm": 40, "550 nm": 44, "633 nm": 53, "650 nm": 53}, "permittivity_at_633_nm": {"ε1": -3.3, "ε2": 14}, "interband_ε2": {"0.5 eV": 56, "0.75 eV": 30, "1 eV": 22, "1.25 eV": 23, "1.5 eV": 17, "2 eV": 13, "3 eV": 9.5, "5 eV": 8.3}, "plasmonic_quality_−ε1/ε2_at_633_nm": 0.23, "colour_CIELAB": {"L*": 74, "a*": 5, "b*": 7, "C*": 8}, "sunlight_absorbed_by_an_opaque_piece_percent": 45, "daylight_through_a_10_nm_film_percent": 38, "width_of_hyperbolic_range_eV": 0.0, "absorption_of_a_small_sphere_in_water_um2_per_um3": {"400 to 700 nm": 21, "700 to 1350 nm": 7.4}, "mean_interband_ε2_from_800_to_2500_nm": 26}, "structure": {"cell": {"a": 4.902, "c": 10.646}, "sites": [["Ba", "2g", 0, 0.5, 0.2435], ["Pt", "1a", 0, 0, 0], ["Pt", "1b", 0.5, 0.5, 0], ["Pt", "2g", 0, 0.5, 0.6159], ["Bi", "1c", 0.5, 0.5, 0.5], ["Bi", "2g", 0, 0.5, 0.8762], ["Sb", "1d", 0, 0, 0.5]], "relaxed_in": "r²SCAN+rVV10", "starting_structure": "a calculated one from the Alexandria database"}, "ground_state": {"method": "r²SCAN+rVV10", "program": "dft", "energy_above_hull_meV_per_atom": 34, "magnetic_order": "none"}, "notes_on_the_results": {"notes": ["The free electrons' plasma energy is 3.80 eV (4.5 across c and 1.9 along c). The plasmon is given for light polarised across c, where the crystal conducts best. That polarisation's ε₁ first rises through zero at 2.59 eV, but with an ε₂ of 9.7 that is too damped to count as a plasmon. The lowest zero that is sharp, or has little loss, is the plasmon at 11.28 eV.", "For light polarised across c, the ε₂ of the transitions between bands is already over 1 at 0.3 eV, the lowest energy that is looked at, so no onset is given. A clear window, in which it stays under 1 just above the plasmon, is looked for only where the plasmon lies under 5 eV.", "At 633 nm, depending on the polarisation, it reflects 54% across c and 52% along c, a contrast of 2 points.", "The absorption of a small sphere of it in water has no strong, clear peak between 0.5 and 5 eV, but rises to 51 μm² per μm³ by 5 eV. The sphere's plasmon needs ε₁ near −3.5 and a small ε₂.", "From 6.11 eV to 6.74 eV, ε₁ is negative for one polarisation and positive for another, and that is the widest of several such stretches. But to count as hyperbolic it has to be larger in size than ε₂ in both, and no such range is 0.05 eV wide. Within that stretch it comes nearest at 6.48 eV, where ε is −2.0 + 6.5i across c and 0.91 + 6.3i along c."]}, "run_times": {"this_property": ["r²SCAN+rVV10 single point with independent-particle optics (10 atoms, 256 k-points, 128-point k-mesh for the optics, 179 bands, k·p interpolation between the k-points): 2.3 min on 4 vCPUs (AMD EPYC)."]}}